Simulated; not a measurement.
{"formula": "Fr2TlGdF6", "space_group": "Fm-3m", "property": "Mössbauer parameters", "of": {"nucleus": "155Gd"}, "method": {"name": "r²SCAN", "program": "dft", "known_error": "In our tests its isomer shifts missed 17 measured ones by 0.02 mm/s on average, of a range of 0.7."}, "notes": ["The parameters are for atoms at rest. Velocities are for the γ ray of 86.5 keV.", "The isomer shift is against a source in SmPd₃, from the density at the nucleus by a straight line that is fitted to the measured shifts of 17 sites. Thirteen of those sites are in closely related silicides, and none is in an oxide.", "The values leave out spin–orbit coupling.", "The remaining notes are on the crystal's structure and ground state.", "Nearly all the compounds of Fr from which the hull is built are copies of like elements' compounds, so a missing competing phase is likelier than usual.", "Without spin–orbit coupling, the gap in r²SCAN of a halide of Tl or Pb is typically about 10% too narrow.", "With spin–orbit coupling a gap in r²SCAN is usually too narrow, so it needn't be nearer the real one than the gap without.", "r²SCAN can choose the wrong magnetic order, or give one to a crystal that really has none."], "caution": "The crystal's structure or ground state is in some doubt; see the notes after the results.", "structure": {"cell": {"a": 9.773}, "sites": [["Fr", "8c", 0.25, 0.25, 0.25], ["Tl", "4a", 0, 0, 0], ["Gd", "4b", 0.5, 0.5, 0.5], ["F", "24e", 0.2737, 0, 0]], "relaxed_in": "r²SCAN", "starting_structure": "a guess, made by putting other elements into another crystal's structure, with its cell estimated from like compounds, by learned potentials and a fit to DFT's volumes"}, "values": {"sites": {"Gd": {"isomer_shift_mm_per_s": 0.53, "quadrupole_coupling_mm_per_s": 0}}}, "ground_state": {"method": "r²SCAN", "program": "dft", "energy_above_hull_meV_per_atom": 4, "magnetic_order": "ferromagnetic", "kind_of_order_is_decided_in_this_method": false}, "notes_on_the_results": {"notes": ["No hyperfine field is given, since in our tests at Eu and Gd its contact part was 3 to 8 times the whole measured field.", "The remaining notes are on the crystal's structure and ground state.", "The magnetic order is undecided, since the lowest states are too close to rank with confidence.", "The gap depends on the order: in r²SCAN and on the same k-points, another state, with opposed spins and no net moment, has a gap that is 0.07 eV wider."]}, "run_times": {"this_property": ["r²SCAN single point with electric field gradients (10 atoms, 6×6×6 k-mesh, spin-polarised): 58 s on 4 vCPUs (Intel Xeon)."]}}